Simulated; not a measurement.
{"formula": "Rb2SrP2O7", "space_group": "C2/c", "property": "orbital make-up of the electronic states", "method": {"name": "r²SCAN, with Löwdin's projections of the states", "program": "our DFT code", "known_error": "In our tests on 61 crystals, our DFT code and VASP agreed within 0.05 eV on a centre and 1 point on a share nine times in ten, but another choice of orbitals often changes a share by 10 to 60% of itself, and typically moves a centre by 0.1 eV, or by 0.3 for an early metal's d and 0.7 for a metal's p."}, "notes": ["Our DFT code projects the states on free atoms' orbitals, made orthogonal by Löwdin's method, and our own script averages over energy, so counts and shares are approximate.", "A shell's centre is the mean energy of the middle 80% of its filled states, over all its element's atoms, and its marks are the means around their 10% and 90% points. Its count includes its share of the bonds, so a formally empty shell has one too.", "What a shell has below the lowest energy that is counted, as in the 2s bands of N, O and F, is left out, so its count can be short.", "Energies are from the valence-band top, and states are counted down to −12 eV, or −17 for Rb 4p. A shell may have gaps between its marks, so its centre is a mean and needn't be a level. Weight in a distant band can pull a mark far out, and the centre too.", "The shares of the highest filled and the lowest empty state are means over any states that are degenerate with them. Those within 0.3 eV can differ, since a flatter band nearby can outweigh that state.", "The empty d shell of Sr is projected on for the shares, and not for the counts.", "The d shell of Sr is wide enough to take in part of the neighbours' states, so its weight in the filled states can be too high.", "These states are calculated without spin–orbit coupling, which would split Rb 4p.", "The remaining notes are on the crystal's structure and ground state.", "The gap in r²SCAN is typically 20 to 30% too narrow, by our tests."], "caution": "Some of these results are doubtful; see the notes after them.", "values": {"filled_shells": {"Rb 4p": {"electrons_per_atom": 6.0, "centre_eV": -8.77, "lower_mark_eV": -9.0, "upper_mark_eV": -8.6}, "P 3p": {"electrons_per_atom": 1.1, "centre_eV": -4.67, "lower_mark_eV": -8.5, "upper_mark_eV": -2.2}, "O 2p": {"electrons_per_atom": 5.1, "centre_eV": -2.31, "lower_mark_eV": -5.7, "upper_mark_eV": -0.3}}, "shares_within_0.3_eV_of_the_valence_band_top_percent": {"O 2p": 97, "Sr 4d": 1, "the rest": 2}, "shares_within_0.3_eV_of_the_conduction_band_bottom_percent": {"Sr 4d": 3, "O 2p": 2, "P 3p": 1, "the rest": 94}, "shares_of_the_highest_filled_state_percent": {"O 2p": 99, "the rest": 1}, "shares_of_the_lowest_empty_state_percent": {"Sr 4d": 3, "O 2p": 1, "P 3p": 1, "the rest": 96}}, "structure": {"cell": {"a": 10.293, "b": 5.884, "c": 13.477, "beta": 107.02}, "sites": [["Rb", "8f", 0.149, 0.2182, 0.6664], ["Sr", "4c", 0.25, 0.25, 0], ["P", "8f", 0.0268, 0.2743, 0.3648], ["O", "4e", 0, 0.1575, 0.25], ["O", "8f", 0.1007, 0.5023, 0.8643], ["O", "8f", 0.115, 0.3058, 0.1234], ["O", "8f", 0.1103, 0.0943, 0.4357]], "relaxed_in": "r²SCAN", "starting_structure": "a measured one from the Crystallography Open Database"}, "ground_state": {"method": "r²SCAN", "program": "our DFT code", "energy_above_hull_meV_per_atom": 0, "magnetic_order": "none"}, "notes_on_the_results": {"notes": ["The highest energy at which Rb 4p holds most of the states is −8.51 eV, and the next band begins 1.90 eV above that.", "The rest of the states lies in shells that aren't named, such as most elements' outer s, or in no orbital, as between the atoms. At the conduction-band bottom it is so large that the named shells are a poor description. Most metals' empty p shells aren't projected on, so their neighbours' counts and shares take in part of that weight."]}, "run_times": {"this_property": ["Our DFT code, r²SCAN single point with density of states, 2 runs (24 atoms, 5×5×5 k-mesh, 11×11×11 k-mesh for the density of states): 81 s to 1.7 min each on 16 vCPUs (AMD EPYC).", "Of these, the runs added for the analysis of the shells (methods run: r²SCAN) used 27 vCPU-minutes.", "Of these, the runs added for the analysis of the band edges (methods run: r²SCAN) used 22 vCPU-minutes.", "A calculation may also rest on runs that weren't added for it."]}}